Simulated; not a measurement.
{"formula": "HgGa2Te4", "space_group": "I-4", "property": "phonon spectrum", "method": {"name": "harmonic phonons by finite displacements in r²SCAN+rVV10", "program": "The DFT code for the forces and phonopy 4.13 for the interpolation, with our own scripts for the force constants and sums", "known_error": "In our tests of r²SCAN on insulators without moments, the highest optical frequency at Γ, without any longitudinal shift, was typically 1.3% from the measured one (91 crystals) and the entropy at 298 K 1.2% (62), with nine in ten within about 6 and 4%, but one soft polar mode was 30% too low."}, "notes": ["The force constants are from frozen waves at 4 distinct wavevectors, on a superlattice that is at least 12 Å across.", "The LO–TO splitting is from Born charges and ε∞ found by perturbation theory with r²SCAN.", "The optical frequencies at Γ are without the shift of the longitudinal modes.", "The sums over the modes are given whether or not the crystal survives to each temperature, and leave out anharmonicity and thermal expansion.", "An instability between the calculated wavevectors could be missed, as could a weak one to a uniform strain.", "The Debye temperature is that of a Debye spectrum with the same mean frequency, and can lie far from the usual one, which rests on the sound waves.", "The dispersion's lines are in the reciprocal axes of the conventional cell, and run from Γ up to the wave that doubles the primitive cell. A point with * is interpolated, which is least sure for the lowest branches, and can make a real mode imaginary. At ζ = 0 the longitudinal modes have their shift for that direction.", "Wavevectors q are in the reciprocal axes of the conventional cell.", "The values leave out spin–orbit coupling.", "The remaining notes are on the crystal's structure and ground state.", "Without spin–orbit coupling, a narrow gap in r²SCAN+rVV10 of a compound of Sb, Te, Hg or Tl can be too wide as well as too narrow.", "With spin–orbit coupling a gap in r²SCAN+rVV10 is usually too narrow, so it needn't be nearer the real one than the gap without."], "values": {"has_imaginary_modes": false, "highest_frequency_cm-1": 225, "optical_frequencies_at_gamma_cm-1": [42, 42, 49, 73, 73, 92, 104, 122, 122, 130, 138, 141, 174, 194, 194, 207, 207, 219], "highest_longitudinal_frequency_at_gamma_cm-1": 225, "frequencies_at_zone_boundary_cm-1": {"q = (1/2, 1/2, 0)": [28, 30, 34, 41, 48, 50, 62, 70, 96, 114, 116, 120, 129, 135, 145, 177, 196, 202, 205, 211, 224], "q = (1/2, 0, 1/2)": [30, 39, 41, 44, 51, 60, 69, 73, 86, 108, 112, 120, 129, 137, 140, 173, 196, 201, 210, 213, 217], "q = (0, 0, 1)": [31, 31, 36, 49, 49, 63, 63, 68, 75, 104, 121, 121, 125, 137, 145, 186, 192, 192, 217, 217, 223]}, "dispersion_cm-1": {"(ζ, 0, 0)": {"ζ = 0": [0, 0, 0, 42, 44, 49, 73, 73, 92, 104, 122, 127, 130, 138, 141, 174, 194, 198, 207, 218, 219], "ζ = 1/4*": [21, 25, 34, 40, 48, 50, 69, 73, 92, 104, 120, 122, 134, 136, 140, 173, 195, 199, 209, 215, 218], "ζ = 1/2*": [31, 39, 41, 43, 52, 62, 65, 72, 88, 107, 114, 120, 129, 137, 140, 174, 196, 201, 210, 212, 218], "ζ = 3/4*": [35, 35, 38, 48, 49, 62, 66, 70, 80, 107, 118, 122, 123, 137, 142, 180, 194, 198, 214, 217, 218], "ζ = 1": [31, 31, 36, 49, 49, 63, 63, 68, 75, 104, 121, 121, 125, 137, 145, 186, 192, 192, 217, 217, 223]}, "(ζ, ζ, 0)": {"ζ = 0": [0, 0, 0, 42, 44, 49, 73, 73, 92, 104, 122, 127, 130, 138, 141, 174, 194, 198, 207, 218, 219], "ζ = 1/8*": [15, 19, 26, 42, 44, 50, 71, 72, 93, 104, 121, 123, 132, 138, 141, 174, 194, 199, 208, 217, 218], "ζ = 1/4*": [27, 34, 38, 42, 47, 50, 65, 70, 92, 106, 118, 120, 134, 138, 141, 174, 195, 200, 210, 213, 218], "ζ = 3/8*": [30, 33, 36, 43, 47, 52, 61, 70, 94, 111, 117, 118, 133, 135, 144, 176, 196, 201, 208, 211, 221], "ζ = 1/2": [28, 30, 34, 41, 48, 50, 62, 70, 96, 114, 116, 120, 129, 135, 145, 177, 196, 202, 205, 211, 224]}, "(0, 0, ζ)": {"ζ = 0": [0, 0, 0, 42, 42, 50, 73, 73, 94, 104, 122, 122, 130, 141, 143, 185, 194, 194, 207, 207, 225], "ζ = 1/4*": [13, 13, 21, 42, 42, 49, 72, 72, 90, 106, 122, 122, 130, 136, 146, 185, 193, 193, 208, 208, 225], "ζ = 1/2*": [23, 23, 36, 44, 44, 51, 69, 69, 84, 108, 121, 121, 129, 132, 147, 185, 193, 193, 212, 212, 224], "ζ = 3/4*": [29, 29, 37, 47, 47, 61, 65, 65, 78, 106, 121, 121, 126, 135, 146, 186, 192, 192, 216, 216, 224], "ζ = 1": [31, 31, 36, 49, 49, 63, 63, 68, 75, 104, 121, 121, 125, 137, 145, 186, 192, 192, 217, 217, 223]}}, "density_of_states": {"bin_width_cm-1": 20, "percent_of_modes": [0, 13, 14, 10, 5, 11, 13, 5, 4, 8, 15, 1]}, "mean_frequency_cm-1": 116, "mean_frequency_by_element_cm-1": {"Hg": 62, "Ga": 161, "Te": 107}, "debye_temperature_of_the_mean_frequency_K": 223, "widest_gap_cm-1": 26, "branch_groups": [{"branches": 15, "range_cm-1": [0, 147], "kinetic_energy_percent": {"Te": 68, "Hg": 20, "Ga": 12}}, {"branches": 1, "range_cm-1": [173, 186], "kinetic_energy_percent": {"Ga": 62, "Te": 38}}, {"branches": 5, "range_cm-1": [192, 225], "kinetic_energy_percent": {"Ga": 71, "Te": 29}}], "zero_point_energy_meV_per_atom": 21.6, "vibrational_free_energy_meV_per_atom": {"50 K": 20, "100 K": 12, "200 K": -17, "298 K": -58, "600 K": -227, "1000 K": -511}, "vibrational_entropy_J_per_K_mol_atoms": {"50 K": 9.1, "100 K": 20.2, "200 K": 35.1, "298 K": 44.6, "600 K": 61.7, "1000 K": 74.4}, "isochoric_heat_capacity_J_per_K_mol_atoms": {"50 K": 12.2, "100 K": 19.3, "200 K": 23.2, "298 K": 24.1, "600 K": 24.7, "1000 K": 24.9}, "isochoric_specific_heat_at_298_K_J_per_g_K": 0.199, "mean_on_site_force_constant_N_per_m": {"Hg": 65, "Ga": 124, "Te": 108}, "rms_displacement_along_one_axis_at_298_K_Å": {"Hg": 0.148, "Ga": 0.121, "Te": 0.118}, "rms_displacement_along_one_axis_at_0_K_Å": {"Hg": 0.043, "Ga": 0.047, "Te": 0.041}, "rms_displacement_by_axis_at_298_K_Å": {"Hg": {"c": 0.153, "perpendicular to c": 0.146}, "Ga": {"c": 0.115, "perpendicular to c": 0.124}, "Te": {"c": 0.116, "perpendicular to c": 0.119}}}, "structure": {"cell": {"a": 6.147, "c": 11.787}, "sites": [["Hg", "2a", 0, 0, 0], ["Ga", "2b", 0, 0, 0.5], ["Ga", "2c", 0, 0.5, 0.25], ["Te", "8g", 0.2223, 0.2491, 0.6392]], "relaxed_in": "r²SCAN+rVV10", "starting_structure": "a calculated one from the Materials Project"}, "ground_state": {"method": "r²SCAN+rVV10", "program": "dft", "energy_above_hull_meV_per_atom": 0, "magnetic_order": "none"}, "notes_on_the_results": {"notes": ["The zone's boundary is listed only where a wave doubles the cell. The softest mode there has 45% of its kinetic energy on Te, 43% on Hg and 12% on Ga. Hg moves furthest."]}, "run_times": {"this_property": ["r²SCAN+rVV10 single point, 13 runs (7 atoms, 128 k-points): 18 to 32 s each on 4 vCPUs (AMD EPYC), summing to 6.0 min.", "r²SCAN+rVV10 single point, 38 runs (14 atoms, 64 k-points): 14 to 25 s each on 16 vCPUs (AMD EPYC), summing to 11 min.", "r²SCAN DFPT permittivity and Born charges with their ground state (7 atoms, 5×5×5 k-mesh, 7×7×7 k-mesh for the density and further k-points of its own for the field's response): 52 s on 16 vCPUs (AMD EPYC).", "phonopy, phonon spectrum and thermal properties from given force constants (7 atoms): 3 s on 4 vCPUs (AMD EPYC).", "phonopy, phonon density of states from given force constants (7 atoms): 2 s on 4 vCPUs (AMD EPYC).", "phonopy, phonon dispersion from given force constants (7 atoms): 2 s on 4 vCPUs (AMD EPYC).", "Together these used 3.6 vCPU-hours."]}}